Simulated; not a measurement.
{"formula": "Tl2CaInBr5", "space_group": "Cmc2_1", "property": "relaxed structure and formation energy", "method": {"name": "r²SCAN+rVV10", "program": "our DFT code"}, "notes": ["The values with spin–orbit coupling rest on a further run, with no atom moved. All the others leave it out. In our tests on six compounds, our DFT code and VASP differed by 0.01 eV per atom on average in the coupling's effect on the formation energy.", "The hull is built from a list of measured and predicted phases of these elements, in the same method. Most of those were relaxed by a learned potential and then loosely by DFT, which in a few left the potential's cell as it was.", "Without spin–orbit coupling, which lowers free atoms of Tl, Pb, Bi and Po, the cohesive energy is too high.", "A label such as Tl1 counts that element's sites, in the structure's order.", "The formation energy is relative to hcp Tl, fcc Ca, fcc In and solid Br₂.", "Our list of phases has no other structure of this formula, so none was compared.", "Without spin–orbit coupling, the gap in r²SCAN+rVV10 of a halide of Tl or Pb is typically about 10% too narrow.", "With spin–orbit coupling a gap in r²SCAN+rVV10 is usually too narrow, so it needn't be nearer the real one than the gap without."], "caution": "Some of these results are doubtful; see the notes after them.", "values": {"formation_energy_eV_per_atom": -1.301, "energy_above_hull_meV_per_atom": 67, "cohesive_energy_eV_per_atom": 3.19, "band_gap_eV": 2.35, "gap_is_direct": false, "least_direct_gap_eV": 2.38, "density_g_per_cm3": 5.09, "volume_Å3_per_atom": 34.89, "magnetic_order": "none", "formation_energy_with_spin_orbit_eV_per_atom": -1.26, "band_gap_with_spin_orbit_eV": 2.06, "least_direct_gap_with_spin_orbit_eV": 2.12, "dimensions_of_bonding": 3, "is_polar": true, "nearest_neighbours_Å": {"Ca–Br": 2.85, "In–Br": 3.09, "Tl–Br": 3.19}, "neighbours": {"Tl1": "6 Br at 3.19 to 3.40 Å [TlBr₆ octahedron, angles 72 to 112°]", "Tl2": "8 Br at 3.29 to 3.85 Å", "Ca": "6 Br (2 at 2.85, 2 at 2.91 and 2 at 2.92 Å) [CaBr₆ octahedron, angles 88 to 95°]", "In": "5 Br at 3.09 to 3.45 Å", "Br1": "1 Ca at 2.85 Å, 2 In at 3.10 Å and 2 Tl at 3.29 and 3.39 Å", "Br2": "2 Ca at 2.91 Å (92° apart) and 3 Tl (1 at 3.33 and 2 at 3.85 Å)", "Br3": "2 Ca at 2.92 Å, 1 In at 3.09 Å and 1 Tl at 3.49 Å", "Br4": "1 Ca at 2.85 Å, 4 Tl (2 at 3.40 and 2 at 3.44 Å) and 1 In at 3.45 Å", "Br5": "1 In at 3.16 Å and 4 Tl (2 at 3.19 and 2 at 3.31 Å)"}, "lowest_mixture_of_other_formulas": [{"formula": "TlCaBr3", "space_group": "Cmcm", "share_of_atoms": 0.556, "formation_energy_eV_per_atom": -1.785, "structure_is_from": "the Materials Project"}, {"formula": "InBr", "space_group": "Cmcm", "share_of_atoms": 0.222, "formation_energy_eV_per_atom": -0.741, "structure_is_from": "the Materials Project"}, {"formula": "TlBr", "space_group": "Pm-3m", "share_of_atoms": 0.222, "formation_energy_eV_per_atom": -0.954, "structure_is_from": "the Materials Project"}], "energy_above_that_mixture_meV_per_atom": 67}, "structure": {"cell": {"a": 4.188, "b": 19.571, "c": 15.325}, "sites": [["Tl", "4a", 0, 0.0671, 0], ["Tl", "4a", 0, 0.1354, 0.3386], ["Ca", "4a", 0, 0.2425, 0.5994], ["In", "4a", 0, 0.4451, 0.1859], ["Br", "4a", 0, 0.102, 0.5492], ["Br", "4a", 0, 0.2355, -0.0295], ["Br", "4a", 0, 0.2902, 0.2255], ["Br", "4a", 0, 0.3798, 0.6614], ["Br", "4a", 0, 0.4923, 0.8759]], "relaxed_in": "r²SCAN+rVV10", "before_relaxation": {"source": "a calculated one from the Alexandria database", "space_group": "Cmc2_1", "cell": {"a": 4.389, "b": 18.939, "c": 17.199}, "sites": [["Tl", "4a", 0, 0.0544, 0], ["Tl", "4a", 0, 0.1536, 0.3999], ["Ca", "4a", 0, 0.2586, 0.6239], ["In", "4a", 0, 0.4396, 0.2181], ["Br", "4a", 0, 0.1055, 0.5943], ["Br", "4a", 0, 0.2321, 0.0072], ["Br", "4a", 0, 0.2607, 0.235], ["Br", "4a", 0, 0.4103, 0.6357], ["Br", "4a", 0, 0.4672, 0.8856]]}}, "notes_on_the_results": {"notes": ["DFT reaches this structure both by itself and after a learned potential has taken the relaxation's first steps. No distortion of lower symmetry was looked for, except any that an order of spins or orbitals brings, so the crystal may be unstable against one.", "The crystal's relaxation moved far from the starting structure.", "Through its 6 Br, Tl1 shares a face with 1 Tl, edges with 3 Tl, 2 Ca and 2 In, and corners with 6 Tl (Tl–Br–Tl 136 to 167°), 1 Ca and 2 In. Through its 8 Br, Tl2 shares faces with 3 Tl and 1 Ca, edges with 1 Tl, 2 Ca and 2 In, and corners with 6 Tl, 2 Ca and 3 In. Through its 6 Br, Ca shares a face with 1 Tl, edges with 4 Tl, 2 Ca and 2 In, and corners with 3 Tl and 1 In. Through its 5 Br, In shares edges with 4 Tl and 2 Ca, and corners with 5 Tl, 1 Ca and 2 In (In–Br–In 85°).", "No moments survive from a start with parallel spins.", "The band gap is indirect, from the zone-boundary point k = (0, 1, 0) to a point near k = (0.51, 0.07, 0). The least direct gap lies at the zone-boundary point k = (0.5, 0.5, 0). Here k is in the reciprocal axes of the conventional cell."], "on_the_method": {"known_error": "On compounds with a large volume per atom in our tests, it missed measured formation enthalpies by 0.06 eV per atom and volumes by 1.7% on average. Its competing phases and elements may have used any of our builds. Put on one zero, their energies agreed within 0.13 meV per atom in nine of ten, but about one magnetic run in fifty ended in another state."}}, "run_times": {"relaxation_and_ground_state": ["The learned potential PET-MAD, first guess at the structure, which DFT may not use (18 atoms): 14 s on 4 vCPUs (AMD EPYC).", "Our DFT code, r²SCAN+rVV10 single point, 2 runs (18 atoms, 20 k-points, spin-polarised): 12 to 23 s each on 16 vCPUs (Intel Xeon).", "Our DFT code, r²SCAN+rVV10 single point (18 atoms, 10 k-points): 20 s on 4 vCPUs (Intel Xeon).", "Our DFT code, r²SCAN+rVV10 relaxation, 6 runs (18 atoms): from 9 s (20 k-points, 2 steps) to 62 s (20 k-points, 14 steps) on 16 vCPUs (Intel Xeon), summing to 2.6 min.", "Our DFT code, r²SCAN+rVV10 single point with band energies, 2 runs (18 atoms, 20 k-points): 21 s (bands at 28 k-points) and 28 s (bands at 55 k-points) on 16 vCPUs (Intel Xeon).", "Our DFT code, r²SCAN+rVV10+SOC single point with band energies, 2 runs (18 atoms, 10 k-points): 43 s (with a search for the band edges over many further k-points) and 46 s (bands at 11 k-points) on 16 vCPUs (Intel Xeon).", "Together these used 90 vCPU-minutes."]}}